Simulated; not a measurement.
{"formula": "La2Cu3AgSn4", "space_group": "P-4m2", "property": "electric field gradients and quadrupole couplings", "method": {"name": "r²SCAN", "program": "dft", "known_error": "In our tests on 74 crystals, 83 quadrupole couplings of various elements lay typically 10% from the measured ones, and within 25% four times in five, though small ones can be far off."}, "notes": ["The gradients are for atoms at rest. Vzz is the tensor's principal value of largest size. A coupling is the size of eQVzz/h, for the isotope's tabulated quadrupole moment Q (Stone, IAEA, INDC(NDS)-0833, 2021). A site's number counts its element's sites in the structure's order.", "Spin–orbit coupling is left out, which can move the gradients at and beside Sn. In our tests it moved some heavy elements' by next to nothing, and Bi's in Bi₂Se₃ by over half."], "caution": "Some of these results are doubtful; see the notes after them.", "structure": {"cell": {"a": 4.545, "c": 10.755}, "sites": [["La", "2g", 0, 0.5, 0.2472], ["Cu", "1a", 0, 0, 0], ["Cu", "2g", 0, 0.5, 0.6279], ["Ag", "1b", 0.5, 0.5, 0], ["Sn", "1c", 0.5, 0.5, 0.5], ["Sn", "1d", 0, 0, 0.5], ["Sn", "2g", 0, 0.5, 0.8642]], "relaxed_in": "r²SCAN", "starting_structure": "a calculated one from the Alexandria database"}, "values": {"sites": {"La": {"Vzz_1e21_V_per_m2": 4.1, "asymmetry": 0.05, "isotope": "139La", "quadrupole_coupling_size_MHz": 20.4, "highest_NQR_line_MHz": 4.38}, "Cu1": {"Vzz_1e21_V_per_m2": -0.87, "asymmetry": 0.0, "Vzz_axis": "along c", "isotope": "63Cu", "quadrupole_coupling_size_MHz": 4.6, "highest_NQR_line_MHz": 2.3}, "Cu2": {"Vzz_1e21_V_per_m2": -0.3, "asymmetry": 0.06, "Vzz_axis": "along c (towards a neighbouring Sn)", "isotope": "63Cu", "quadrupole_coupling_size_MHz": 1.6, "highest_NQR_line_MHz": 0.8}, "Ag": {"Vzz_1e21_V_per_m2": -2.44, "asymmetry": 0.0}, "Sn1": {"Vzz_1e21_V_per_m2": -17.7, "asymmetry": 0.0}, "Sn2": {"Vzz_1e21_V_per_m2": -18.0, "asymmetry": 0.0}, "Sn3": {"Vzz_1e21_V_per_m2": 1.94, "asymmetry": 0.07}}}, "ground_state": {"method": "r²SCAN", "program": "dft", "energy_above_hull_meV_per_atom": 10, "magnetic_order": "none"}, "notes_on_the_results": {"notes": ["At Cu2, a coarser mesh of k-points changes the gradient by 17%.", "By Löwdin's projections, Cu1's d orbitals hold 9.75 electrons, and dxy + dx²−y² − (dxz + dyz)/2 − dz² is +0.02, with z along the axis of Vzz; Cu2's d orbitals hold 9.73 electrons, and dxy + dx²−y² − (dxz + dyz)/2 − dz² is 0.00, with z along the axis of Vzz. These counts move charge from anions to cations, so they compare only between sites with like neighbours, and to about 0.03 electron. A positive imbalance makes Vzz more positive, but uneven p orbitals, which aren't counted, often outweigh it.", "At La, Ag, Sn1, Sn2 and Sn3, a coarser mesh of k-points may change the gradient by up to a quarter, or by 0.04 × 10²¹ V/m² where it is small."]}, "run_times": {"this_property": ["r²SCAN single point with electric field gradients (10 atoms, 1,800 k-points): 26 s on 16 vCPUs (AMD EPYC).", "r²SCAN single point with electric field gradients (10 atoms, 784 k-points): 63 s on 4 vCPUs (AMD EPYC).", "r²SCAN single point (10 atoms, 384 k-points): 55 s on 4 vCPUs (AMD EPYC).", "Together these used 15 vCPU-minutes."]}}